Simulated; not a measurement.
{"material": "Pmc2₁ AlGaN₂(100) on Fm-3m Cu(110)", "what": "A dielectric film's permittivity, and the inverse capacitance of its ideal interface, calculated in r²SCAN+rVV10", "check_against_measurements": "The interface capacitance from this method failed its check against measurements, so it is only an ideal, abrupt interface's and shouldn't be taken for a real device's. On six measured capacitors it did worse than guessing, being about 60 m²/F too low for two of amorphous Al₂O₃, for which sapphire stood in, and from 7 too low to 9 too high for the others. The permittivities were far better than guessing, but also missed the bars that were set beforehand: the static one through a few crystals with soft modes, and the electronic one narrowly.", "cell": {"method": "Both lattices are from r²SCAN+rVV10 in VASP, and the electrode is strained to fit the film. This is the pair's smallest fit, whose faces needn't be those that would grow. The learned potential PET-MAD, with D3's dispersion, relaxed 32 placings and chose the endings and how the two lie. r²SCAN+rVV10 in our DFT code then relaxed the stack to 0.01 eV/Å, within any symmetry that it nearly had, and with the electrode's last 3 Å held where that potential left it. The DFT runs have no spin. It wasn't searched for unstable modes, and nothing tests whether the two would react.", "film": {"bulk_lattice_lengths_A": [3.141, 5.435, 5.088], "atoms": 112, "thickness_between_outer_atoms_A": 20.4, "plane_at_the_interface_before_relaxing": "4 Ga and 4 N"}, "electrode": {"bulk_lattice_lengths_A": [3.569, 3.569, 3.569], "atoms": 48, "thickness_between_outer_atoms_A": 8.7, "plane_at_the_interface_before_relaxing": "6 Cu", "strain_in_the_plane": "+1.5% and +0.8%"}, "shortest_distance_across": "1.98 Å, from the electrode's Cu to the film's N"}, "warnings": ["The film is one ordered cell that stands in for an alloy, and its face is named on that cell's axes."], "definitions": "The permittivity is along the film's normal. For a film of thickness t, 1/C per area is t/(ε ε₀) plus this one interface's inverse capacitance, and a capacitor's other interface adds its own. t counts from where the film would begin if all its atoms had the density of its middle, and each Å by which that plane is moved into the film adds 11.29/ε m²/F. A negative value only means that the film acts thinner than t. The added oxide thickness is the same quantity in Å of SiO₂. The electrode's imperfect screening is included. A small part of that, the Fermi level's rise within its bands, was worked out from its levels outside the program. Here t counts from 0.88 Å above the electrode's highest atom. Our DFT code's own output counts t from the input's dielectric_boundary, midway between the two sides, and lacks that small part, so it prints another value.", "with_relaxed_ions": {"method": "r²SCAN+rVV10, on 5×3 k-points with 0.15 eV of Gaussian smearing. A charged sheet over the film draws in 3×10¹² electrons per cm², and the values come from a straight line through the potential's change in the film. The ions relax in its field, at 0 K, with the film free along its normal and in shear but clamped in its plane. Constant forces cancel those that the first relaxation left.", "program": "Our DFT code (PAW, 500 eV)", "known_error": "The permittivity was a median of 4% from measurements at room temperature, on 39 crystals, but four of the five measured above 30 came out 18 to 110% too high. The inverse capacitance failed its check, and in trials on about 40 stacks a thicker film, a tighter relaxation or an electrode's finer k-mesh moved it by up to 0.8 m²/F, but for one that then fell into another structure.", "errors_from_the_lines_bend_and_any_leak_alone": {"permittivity": 0.06, "inverse_capacitance_m2_per_F": 0.09}, "static_permittivity": 8.77, "inverse_interface_capacitance_m2_per_F": -1.5, "added_oxide_thickness_A": -0.5}, "with_frozen_ions": {"method": "r²SCAN+rVV10, on 5×3 k-points with 0.15 eV of Gaussian smearing. A charged sheet over the film draws in 3×10¹² electrons per cm², and the values come from a straight line through the potential's change in the film. The ions are frozen.", "program": "Our DFT code (PAW, 500 eV)", "known_error": "The permittivity was 5% too high on average, against 36 measured crystals. This inverse capacitance wasn't compared with measurements. A k-mesh twice as fine moved it by up to 0.3 m²/F on ten electrodes. VASP repeated it within 0.5 on five of the six stacks that had a value in both codes.", "errors_from_the_lines_bend_and_any_leak_alone": {"permittivity": 0.04, "inverse_capacitance_m2_per_F": 0.2}, "electronic_permittivity": 4.77, "inverse_interface_capacitance_m2_per_F": -2.1, "added_oxide_thickness_A": -0.7}, "bulk_crystal": {"method": "The dielectric response of the film's bulk crystal in r²SCAN+rVV10, along the film's normal, at 0 K and in a fixed cell", "program": "our DFT code", "known_error": "Against measurements, the electronic value was 5% too high on average (41 crystals). The static one was a median of 5% off (43), but up to 60% too high where a mode is soft, and over three times too high in rutile.", "pressure_at_this_lattice_GPa": -0.4, "static_permittivity": 8.63, "electronic_permittivity": 4.74}, "structure": {"about": "As relaxed above. The first 112 atoms are the film's.", "cell_in_the_plane_A": [[5.088, 0.0], [0.0, 10.87]], "symbols": "Al Al N N Ga Ga N N Al Al N N Ga Ga N N Al Al N N Ga Ga N N Al Al N N Ga Ga N N Al Al N N Ga Ga N N Al Al N N Ga Ga N N Al Al N N Ga Ga N N Al Al N N Ga Ga N N Al Al N N Ga Ga N N Al Al N N Ga Ga N N Al Al N N Ga Ga N N Al Al N N Ga Ga N N Al Al N N Ga Ga N N Al Al N N Ga Ga N N Cu Cu Cu Cu Cu Cu Cu Cu Cu Cu Cu Cu Cu Cu Cu Cu Cu Cu Cu Cu Cu Cu Cu Cu Cu Cu Cu Cu Cu Cu Cu Cu Cu Cu Cu Cu Cu Cu Cu Cu Cu Cu Cu Cu Cu Cu Cu Cu", "positions_A": "2.49 3.44 36.58; 5.03 1.99 36.58; 0.73 3.59 36.79; 3.27 1.84 36.79; 0.05 4.53 35.26; 2.60 0.89 35.26; 3.18 4.49 35.21; 0.64 0.94 35.21; 2.59 3.61 33.62; 0.05 1.81 33.62; 0.70 3.59 33.64; 3.24 1.84 33.64; 0.04 4.51 32.07; 2.59 0.91 32.07; 3.17 4.49 32.06; 0.63 0.94 32.06; 2.59 3.61 30.49; 5.13 1.81 30.49; 0.70 3.58 30.50; 3.24 1.84 30.50; 5.13 4.52 28.93; 2.59 0.91 28.93; 3.17 4.49 28.92; 0.63 0.94 28.92; 2.59 3.61 27.36; 5.13 1.81 27.35; 0.70 3.58 27.36; 3.24 1.84 27.35; 5.13 4.52 25.79; 2.59 0.91 25.78; 3.17 4.49 25.79; 0.63 0.94 25.78; 2.59 3.61 24.22; 5.13 1.81 24.21; 0.70 3.58 24.22; 3.24 1.84 24.21; 5.13 4.52 22.65; 2.58 0.91 22.65; 3.17 4.49 22.65; 0.63 0.94 22.64; 2.59 3.61 21.08; 5.13 1.81 21.07; 0.70 3.58 21.08; 3.24 1.84 21.07; 5.13 4.51 19.50; 2.58 0.90 19.51; 3.17 4.50 19.53; 0.63 0.94 19.50; 2.59 3.62 17.95; 0.05 1.81 17.90; 0.71 3.57 17.93; 3.26 1.88 17.95; 5.13 4.57 16.38; 2.55 0.94 16.47; 3.22 4.50 16.46; 0.67 0.85 16.44; 2.49 8.87 36.58; 5.03 7.42 36.58; 0.73 9.02 36.79; 3.27 7.27 36.79; 0.05 9.96 35.26; 2.60 6.33 35.26; 3.18 9.92 35.21; 0.64 6.37 35.21; 2.59 9.04 33.62; 0.05 7.25 33.62; 0.70 9.02 33.64; 3.24 7.27 33.64; 0.04 9.95 32.07; 2.59 6.34 32.07; 3.17 9.92 32.06; 0.63 6.37 32.06; 2.59 9.05 30.49; 5.13 7.25 30.49; 0.70 9.01 30.50; 3.24 7.28 30.50; 5.13 9.95 28.93; 2.59 6.34 28.93; 3.17 9.92 28.92; 0.63 6.37 28.92; 2.59 9.05 27.35; 5.13 7.25 27.36; 0.70 9.01 27.35; 3.24 7.28 27.36; 5.13 9.95 25.78; 2.59 6.34 25.79; 3.17 9.92 25.78; 0.63 6.37 25.79; 2.59 9.05 24.21; 5.13 7.25 24.22; 0.70 9.01 24.21; 3.24 7.28 24.22; 5.13 9.95 22.65; 2.58 6.34 22.65; 3.17 9.92 22.64; 0.63 6.37 22.65; 2.59 9.05 21.07; 5.13 7.24 21.08; 0.70 9.01 21.07; 3.24 7.28 21.08; 5.13 9.96 19.51; 2.58 6.35 19.50; 3.17 9.92 19.50; 0.63 6.36 19.53; 2.59 9.05 17.90; 5.13 7.24 17.95; 0.72 8.98 17.95; 3.26 7.29 17.93; 5.09 9.92 16.47; 2.59 6.29 16.38; 3.21 10.01 16.44; 0.68 6.36 16.46; 4.70 9.05 6.00; 3.42 10.86 7.11; 4.70 9.05 8.41; 3.43 10.87 9.63; 4.71 9.05 10.87; 3.43 10.83 12.10; 4.77 9.07 13.36; 3.38 10.69 14.52; 4.70 5.43 6.00; 3.42 7.24 7.11; 4.70 5.43 8.41; 3.43 7.24 9.62; 4.70 5.42 10.89; 3.44 7.25 12.06; 4.72 5.40 13.40; 3.46 7.36 14.43; 4.70 1.81 6.00; 3.42 3.62 7.11; 4.70 1.81 8.41; 3.43 3.62 9.65; 4.69 1.81 10.86; 3.41 3.65 12.17; 4.64 1.82 13.31; 3.39 3.59 14.71; 2.15 9.05 6.00; 0.88 10.86 7.11; 2.15 9.05 8.41; 0.88 10.86 9.63; 2.15 9.04 10.86; 0.89 0.03 12.10; 2.10 9.04 13.31; 0.83 0.17 14.52; 2.15 5.43 6.00; 0.88 7.24 7.11; 2.15 5.43 8.41; 0.89 7.24 9.65; 2.16 5.43 10.89; 0.87 7.21 12.17; 2.17 5.46 13.40; 0.85 7.27 14.71; 2.15 1.81 6.00; 0.88 3.62 7.11; 2.15 1.81 8.41; 0.88 3.62 9.62; 2.17 1.81 10.87; 0.90 3.61 12.06; 2.23 1.79 13.36; 0.91 3.50 14.43"}, "run_times": ["structure search with the learned potential PET-MAD and D3 (160 atoms): 312 s on 16 vCPUs (Intel Xeon).", "r²SCAN+rVV10 relaxation of the stack in our DFT code (160 atoms): 650 s on 16 vCPUs (AMD EPYC).", "r²SCAN+rVV10 gating of the stack with frozen ions in our DFT code (160 atoms): 752 s on 16 vCPUs (AMD EPYC).", "r²SCAN+rVV10 gating of the stack with relaxed ions in our DFT code (160 atoms): 1,336 s on 32 vCPUs (AMD EPYC).", "r²SCAN+rVV10 dielectric response of the bulk crystal in our DFT code (8 atoms): 27 s on 16 vCPUs (AMD EPYC)."]}